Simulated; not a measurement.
{"formula": "C10H12N6O4S2", "space_group": "P-1", "property": "Bader charges", "method": {"name": "r²SCAN+rVV10, with Bader's analysis of the density", "program": "our DFT code", "known_error": "In our tests on over 100 crystals, our DFT code's and VASP's mean charges of an element differed by 0.01 e in the median, and by about 0.3 e at most, in perchlorates, where our DFT code's match a calculation with all the electrons."}, "notes": ["Sites are numbered by element in the order of the structure's list, and are given only where an element's atoms differ by 0.05 e or more.", "A Bader charge is not an oxidation state: in a salt it's usually smaller, and in an alloy it also counts how the atoms share the space.", "Our own script averages the atoms' charges, and gives any maximum of the density on a bond between two like atoms of a non-metal or metalloid to those atoms.", "The remaining notes are on the crystal's structure and ground state.", "In a crystal of molecules, the gap in r²SCAN+rVV10 was typically 35 to 45% narrower than by G₀W₀ in our tests."], "structure": {"cell": {"a": 5.069, "b": 10.7, "c": 13.437, "alpha": 70.3, "beta": 87.66, "gamma": 83.18}, "sites": [["C", "2i", 0.0118, 0.2285, 0.2075], ["C", "2i", 0.0946, 0.0933, 0.2551], ["C", "2i", 0.0986, 0.5685, 0.3045], ["C", "2i", 0.2321, 0.3741, 0.586], ["C", "2i", 0.3119, 0.0364, 0.213], ["C", "2i", 0.3244, 0.9335, 0.9265], ["C", "2i", 0.3751, 0.8384, 0.5468], ["C", "2i", 0.3407, 0.251, 0.083], ["C", "2i", 0.4395, 0.1163, 0.1247], ["C", "2i", 0.4149, 0.199, 0.5224], ["H", "2i", 0.0105, 0.9662, 0.6768], ["H", "2i", 0.156, 0.7224, 0.7621], ["H", "2i", 0.1081, 0.0979, 0.9409], ["H", "2i", 0.1424, 0.4903, 0.0981], ["H", "2i", 0.1632, 0.6688, 0.0535], ["H", "2i", 0.2334, 0.765, 0.5743], ["H", "2i", 0.2733, 0.9367, 0.5045], ["H", "2i", 0.3829, 0.9315, 0.2498], ["H", "2i", 0.3931, 0.1316, 0.8631], ["H", "2i", 0.4717, 0.8467, 0.6152], ["H", "2i", 0.4351, 0.3163, 0.0144], ["H", "2i", 0.451, 0.6121, 0.5159], ["O", "2i", 0.1834, 0.8536, 0.9884], ["O", "2i", 0.2515, 0.1257, 0.5725], ["O", "2i", 0.4925, 0.6716, 0.1978], ["O", "2i", 0.4831, 0.4236, 0.2533], ["N", "2i", 0.0323, 0.5314, 0.6458], ["N", "2i", 0.132, 0.3064, 0.1226], ["N", "2i", 0.2235, 0.4989, 0.5829], ["N", "2i", 0.2158, 0.5739, 0.1035], ["N", "2i", 0.2686, 0.0651, 0.9038], ["N", "2i", 0.4133, 0.3243, 0.5281], ["S", "2i", -0.0014, 0.2853, 0.6682], ["S", "2i", 0.3524, 0.5568, 0.2122]], "relaxed_in": "r²SCAN+rVV10", "starting_structure": "a measured one from the Crystallography Open Database"}, "values": {"mean_charges_e": {"C": 0.53, "H": 0.26, "O": -1.32, "N": -1.17, "S": 1.9}, "charges_of_unlike_sites_e": {"C1": 0.55, "C2": -0.03, "C3": 0.32, "C4": 0.99, "C5": -0.04, "C6": 1.55, "C7": -0.04, "C8": 0.58, "C9": -0.02, "C10": 1.49, "H1": 0.11, "H2": 0.12, "H3": 0.51, "H4": 0.52, "H5": 0.52, "H6": 0.07, "H7": 0.08, "H8": 0.06, "H9": 0.47, "H10": 0.07, "H11": 0.1, "H12": 0.53, "O1": -1.26, "O2": -1.23, "O3": -1.4, "O4": -1.37, "N1": -0.71, "N2": -1.31, "N3": -0.76, "N4": -1.55, "N5": -1.33, "N6": -1.38, "S1": 0.43, "S2": 3.37}, "mean_basin_volumes_Å3": {"C": 9.1, "H": 4.8, "O": 17.5, "N": 14.9, "S": 14.2}}, "ground_state": {"method": "r²SCAN+rVV10", "program": "our DFT code", "energy_above_hull_meV_per_atom": 220, "magnetic_order": "none"}, "notes_on_the_results": {"notes": ["The remaining notes are on the crystal's structure and ground state.", "Its volume ends 8% smaller than in the measured structure from which it began. The calculation leaves out thermal and zero-point expansion."]}, "run_times": {"this_property": ["Our DFT code, r²SCAN+rVV10 single point with Bader charges (68 atoms, 72 k-points): 84 s on 16 vCPUs (Intel Xeon)."]}}